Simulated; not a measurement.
{"formula": "La3SbP", "space_group": "Pnma", "property": "electric field gradients and quadrupole couplings", "method": {"name": "r²SCAN+rVV10", "program": "dft", "known_error": "In our tests on 74 crystals, none a known magnet or with a U, 83 quadrupole couplings lay typically 10% from the measured ones, but small ones can be far off, and in four salts with nearly degenerate d orbitals Fe's Mössbauer splittings were mostly 1.6 to 3 times too large."}, "notes": ["The gradients are for atoms at rest. Vzz is the tensor's principal value of largest size. A coupling is the size of eQVzz/h, for the isotope's tabulated quadrupole moment Q (Stone, IAEA, INDC(NDS)-0833, 2021). A site's number counts its element's sites in the structure's order.", "Spin–orbit coupling is left out, which can move the gradients at and beside Sb. In our tests it moved some heavy elements' by next to nothing, and Bi's in Bi₂Se₃ by over half.", "At La1, La2, La3 and P, a coarser mesh of k-points may change the gradient by up to a quarter, or by 0.04 × 10²¹ V/m² where it is small.", "The gradients are those of the magnetic state, whose order, uneven filling of the orbitals or slight distortion can give a site a gradient or an asymmetry that the structure's symmetry forbids. Where it makes a site's atoms differ, the largest is given. An NQR line leaves out the hyperfine field of that order, which would split it.", "The remaining notes are on the crystal's structure and ground state.", "r²SCAN+rVV10 can give a metal moments that are too large, or that the real one lacks, and can choose the wrong order."], "caution": "Some of these results are doubtful; see the notes after them.", "structure": {"cell": {"a": 8.823, "b": 4.417, "c": 15.713}, "sites": [["La", "4c", 0.0252, 0.25, 0.109], ["La", "4c", 0.1513, 0.25, 0.5167], ["La", "4c", 0.3088, 0.25, 0.7821], ["Sb", "4c", 0.4137, 0.25, 0.1771], ["P", "4c", 0.1759, 0.25, 0.9451]], "relaxed_in": "r²SCAN+rVV10", "starting_structure": "a calculated one from the Alexandria database"}, "values": {"sites": {"La1": {"Vzz_1e21_V_per_m2": -3.68, "asymmetry": 0.52, "isotope": "139La", "quadrupole_coupling_size_MHz": 18.3, "highest_NQR_line_MHz": 3.82}, "La2": {"Vzz_1e21_V_per_m2": 16.5, "asymmetry": 0.15, "isotope": "139La", "quadrupole_coupling_size_MHz": 82.2, "highest_NQR_line_MHz": 17.6}, "La3": {"Vzz_1e21_V_per_m2": 1.59, "asymmetry": 0.88, "isotope": "139La", "quadrupole_coupling_size_MHz": 7.9, "highest_NQR_line_MHz": 1.55}, "Sb": {"Vzz_1e21_V_per_m2": -5.8, "asymmetry": 0.39, "Vzz_axis": "along b", "isotope": "121Sb", "quadrupole_coupling_size_MHz": 76.2, "highest_NQR_line_MHz": 22.2}, "P": {"Vzz_1e21_V_per_m2": 1.78, "asymmetry": 0.56}}}, "ground_state": {"method": "r²SCAN+rVV10", "program": "dft", "energy_above_hull_meV_per_atom": 32, "magnetic_order": "ferromagnetic", "kind_of_order_is_decided_in_this_method": false}, "notes_on_the_results": {"notes": ["By Löwdin's projections, Sb's p orbital along the axis of Vzz holds 1.31 electrons, and the two across it 1.28 each on average. These counts move charge from anions to cations, so they compare only between sites with like neighbours, and to about 0.03 electron. In our tests an imbalance of under 0.2 electron followed the gradient poorly.", "Where the asymmetry is near 1, Vzz's sign and axis say little.", "The remaining notes are on the crystal's structure and ground state.", "The magnetic order is undecided, since a rougher run with opposed spins, which are slight within the atomic spheres, ended near or below parallel spins and wasn't followed up."]}, "run_times": {"this_property": ["r²SCAN+rVV10 single point with electric field gradients, 2 runs (20 atoms, spin-polarised): 1.7 min (144 k-points) and 2.7 min (300 k-points) on 16 vCPUs (AMD EPYC).", "r²SCAN+rVV10 single point (20 atoms, 144 k-points, spin-polarised): 2.2 min on 16 vCPUs (AMD EPYC).", "Together these used 1.8 vCPU-hours."]}}